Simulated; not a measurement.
{"reaction": "[Au(C₂H₃O₂)(H₂O)] ⇌ [Au(C₂H₃O₂)(OH)]⁻ + H⁺", "what": "Loss of a proton from Au(I) with 1 × acetate, at a net charge of 0", "ligand": {"name": "acetate", "as_a_neutral_molecule": "C₂H₄O₂", "SMILES_without_its_movable_protons,_and_with_its_donors_numbered": "[O-:1]C(C)=[O:2]"}, "about": "An equilibrium in water at 25 °C and infinite dilution, of the sort that decides what wet etches, cleans and polishes dissolve and keep in solution. A complex here has one central atom, and is given in its lowest form found, with whatever number of bound waters that has. Ions and ligands are crossed to fill series, so many of these species would really precipitate, polymerise or react further, or form too slowly to be seen, and none of that is considered.", "series": ["Loss of a proton from M(I) with 1 × acetate, at a net charge of 0", "Loss of a proton from Au(I) with 1 × L, at a net charge of 0", "Loss of a proton from Au(I) with n × acetate, at a net charge of +1 − n", "Loss of a proton from Au(I) with 1 × acetate, at a net charge of q"], "method": {"solvent": "There are two models of the water, both inside a continuum. The fuller one gives each solute 12 explicit outer waters, beyond any that are bound to its centre. The other has no outer waters. The continuum has no hydrogen bonds, and hydrates small or highly charged ions too weakly, so without outer waters a reaction that neutralises charge is often too favourable by many powers of ten.", "structures": "The learned potential OrbMol-v2, with a cheap continuum and corrections from DFT, searched the number of bound waters, the donors, the protons' places, the shape and the conformation. The lowest forms were then relaxed in B3LYP-D4 by PySCF, in C-PCM water with SMD's radii, with def2-SVP on H to F, def2-TZVP on heavier atoms (less the main groups' f functions), and diffuse functions on N, chalcogens and halogens. They were ranked by their free energy in ωB97M-V, the main method, less 8 kJ/mol for each bound water, which is our estimate of its gain from outer waters. The lowest was given outer waters, as were any close second and any likely form with one or two more bound waters, which may last only among outer ones. The lowest of those was then taken, by that method and the potential's vibrations, or by DFT's own where those were in doubt. It's used in every method. The model with no outer waters uses the form from which that cluster was begun, which needn't be its own lowest. Except under its clusters, a species is described below as it is with no outer waters.", "outer_waters": "The learned potential searched about 250 arrangements of the outer waters on that form, and B3LYP-D4 relaxed the whole of the likeliest cluster in which the solute keeps its protons and ligands. Its vibrations are from one-sided differences of DFT's forces, less the potential's estimate of their anharmonic error. A solute X has the chemical potential of X(H₂O)₁₂, less that of (H₂O)₁₂ at a twelfth of the liquid's concentration. One minimum so stands for the liquid's many arrangements. Bound waters may come off as it relaxes, which leaves more than 12 outer ones, and those further ones are subtracted at water's own chemical potential. The solute's conformation isn't searched again among the waters, so it may keep an inner hydrogen bond that they would really open. A free ligand, or an ion with only water's ligands, usually has the mean of two or three independent searches. Any CCSD(T) value with outer waters is ωB97M-V's, plus what CCSD(T) changes in the reaction without them, in which each proton is for this counted as H₃O⁺ less H₂O. There is none if a species has another form among the waters.", "free_energies": "All methods share the terms for nuclear motion: a rigid rotor with B3LYP-D4's unscaled harmonic vibrations, from differences of its forces, with Grimme's free-rotor entropy for modes under about 100 cm⁻¹. Small imaginary wavenumbers, which waters' nearly free turns often give, count as real. The terms include the spin's multiplicity and the symmetry number, which for a complex and its clusters is that of its donors on the nearest ideal polyhedron, halved if it's chiral and its ligand isn't. A linear complex has the whole molecule's, if that is larger. Other forms, conformers and orbital degeneracy aren't counted. Solutes are at 1 mol/L, and water is the pure liquid.", "energies": "Final energies are single points by PySCF, in the def2-TZVPD basis with density fitting, in SMD's continuum of water at 25 °C, with SMD18's radii for Br and I and at least 2 Å for each metal. Elements past Kr have def2's scalar-relativistic core potentials, and there is no other relativity, no spin–orbit coupling and no counterpoise correction. The second continuum is C-PCM, with 1.2 times the van der Waals radii (1.32 Å for H, and at least 2.4 Å for metals) and no surface tensions. The values in a vacuum are on the same structures. There most ions with two or more negative charges don't bind their last electrons, which only the basis holds in. CCSD(T) is a composite estimate of its basis limit in a vacuum, with ωB97M-V's solvation energy added: Hartree–Fock in quadruple zeta, MP2's correlation extrapolated from triple and quadruple zeta (both by PySCF), and Psi4's DLPNO-CCSD(T) less its local MP2 in triple zeta, with its normal cut-offs, but for a tight one on pairs and looser ones on triples. The bases are jun-cc-pV(n+d)Z for H, B to F and Al to Cl, cc-pwCVnZ for the d block, and aug-cc-pwCVnZ less its highest diffuse shell for the heavier p block, with core potentials from Cu on. The d block's outer cores and the heavier p block's d shells are correlated, and other cores are frozen. On 14 small reactions of ours, the local approximation was 0.014 eV (0.6% of their mean size) from canonical CCSD(T) on average, and at most 0.04 eV (3%), and bound every complex a little too weakly.", "water": "With outer waters, a water molecule's chemical potential is the step from (H₂O)₁₂ to (H₂O)₁₃, by the means of about 16 searches of each. Without them, it's that of one molecule in the continuum, at 55.34 mol/L.", "protons": "With outer waters, the proton's chemical potential is calculated, as the step from (H₂O)₁₂ to H⁺(H₂O)₁₂. Without them it isn't calculated: its hydration free energy is −1112.5 kJ/mol, which Tissandier and colleagues derived from measurements (as given by Kelly, Cramer and Truhlar, J. Phys. Chem. B 111, 408).", "properties": "Charges, spins and Wiberg's bond orders are of ωB97M-V's orbitals in SMD, in intrinsic atomic orbitals that are built on the free atoms' Hartree–Fock orbitals. The frontier levels are that calculation's too, where the lowest empty one is often a diffuse state, and the dipole is about the centre of mass.", "tests": "Of 464 species that were searched again with twice the starts, 13 came out over 14 kJ/mol lower with outer waters, which is 2.5 powers of ten in a constant, and 13 as much higher. The largest fall was 25 kJ/mol. Of 925 searches of outer waters on ions that had several, 1 ended over 25 kJ/mol above their middle one, or the lower of two. Such a stray is left out, but wouldn't be noticed in a complex with a ligand, which nearly always has only one. In 189 reactions with no outer waters, ωB97M-V/def2-QZVPPD was 2.9 kJ/mol from the main method on average (4.2% of their free energies' mean size). In 189 reactions with no outer waters, ωB97M-V by Psi4 was 0.9 kJ/mol from the main method on average (1.3% of their free energies' mean size).", "runs": "The runs below include those on rival forms, whose warnings needn't apply to the forms that are used."}, "results": [{"model": "with 12 outer waters", "equation": "[Au(C₂H₃O₂)(H₂O)] ⇌ [Au(C₂H₃O₂)(OH)]⁻ + H⁺", "known_error": "Against 183 pKa values of complexes and oxoacids that were measured, or follow from measured constants, ωB97M-V's values with 12 outer waters were 1.6 powers of ten off on average (26% of their mean size), with a mean error of −0.3. The other methods' average misses were: PBE0-D3(BJ) 2.2, r²SCAN-D4 2.6, CCSD(T) 2.1 (on 81). Between like-charged cases that differ only in the ion or the ligand, the 1548 changes were off by 55% of their measured mean size, and 90% of the 1221 of a power of ten or more had the right sign. Within one oxidation state, the 563 changes were off by 80% of their measured mean size, and 85% of the 362 of a power of ten or more had the right sign. The check of ωB97M-V, whose marks were 2 powers of ten, 50% and 85%, was missed. For the 50 with this case's charges, the mean error was −1.0, with a standard deviation of 2.2. Too few have this ion or this ligand to give an error for those.", "scatter": "Independent searches of one solute's outer waters scatter by about 6 kJ/mol, which here is a standard deviation of about 1.4 in the value.", "pKa": {"ωB97M-V": 7.4, "PBE0-D3(BJ)": 5.5, "r²SCAN-D4": 5.5, "CCSD(T)": 7.0}, "agreement": "The 4 methods agree in sign, and span 1.9, or 26% of ωB97M-V's value. They share the structures and the model of the water, whose errors aren't in that spread."}, {"model": "with no outer waters", "equation": "[Au(C₂H₃O₂)(H₂O)] ⇌ [Au(C₂H₃O₂)(OH)]⁻ + H⁺", "known_error": "Against 184 pKa values of complexes and oxoacids that were measured, or follow from measured constants, ωB97M-V's values with no outer waters were 3.7 powers of ten off on average (61% of their mean size), with a mean error of −1.6. The other methods' average misses were: PBE0-D3(BJ) 3.7, r²SCAN-D4 3.6, LC-ωPBE-D3(BJ) 3.8, CCSD(T) 4.3 (on 98). Between like-charged cases that differ only in the ion or the ligand, the 1583 changes were off by 91% of their measured mean size, and 87% of the 1256 of a power of ten or more had the right sign. Within one oxidation state, the 564 changes were off by 118% of their measured mean size, and 85% of the 363 of a power of ten or more had the right sign. The check of ωB97M-V, whose marks were 2 powers of ten, 50% and 85%, was missed. For the 51 with this case's charges, the mean error was −1.4, with a standard deviation of 3.9. Too few have this ion or this ligand to give an error for those.", "pKa": {"ωB97M-V": 3.9, "PBE0-D3(BJ)": 5.4, "r²SCAN-D4": 3.5, "LC-ωPBE-D3(BJ)": 6.3, "CCSD(T)": 5.2}, "agreement": "The 5 methods agree in sign, and span 2.8, or 72% of ωB97M-V's value. They share the structures and the model of the water, whose errors aren't in that spread.", "in_another_continuum": {"ωB97M-V in C-PCM": 3.9}}], "free_energy's_parts_kJ_per_mol": {"ωB97M-V energy in a vacuum": 1343.4, "ωB97M-V SMD solvation": -154.2, "the protons' cited hydration": -1112.5, "B3LYP-D4 nuclear motion, with spin and symmetry": -54.5, "total with no outer waters": 22.2, "ωB97M-V change to the model with outer waters": 19.7, "total with 12 outer waters": 42.0}, "species": [{"species": "[Au(C₂H₃O₂)(H₂O)]", "spin": "singlet", "coordination_number": 2, "shape": "linear", "opposite_each_other": ["H₂O and carboxyl O of C₂H₃O₂"], "bonds_to_the_centre": [{"donor": "carboxyl O of C₂H₃O₂", "B3LYP-D4_lengths_Å": [2.025], "ωB97M-V_bond_orders": [0.4]}, {"donor": "H₂O", "B3LYP-D4_lengths_Å": [2.089], "ωB97M-V_bond_orders": [0.28]}], "ωB97M-V_charges_e": {"Au": 0.54, "C₂H₃O₂": -0.72, "H₂O": 0.18}, "most_positive_proton": {"on": "O", "ωB97M-V_charge_e": 0.453, "B3LYP-D4_bond_length_Å": 0.974}, "ωB97M-V_levels_eV": {"highest filled": -9.618, "lowest empty": 0.65}, "ωB97M-V_dipole_D": 9.96, "ωB97M-V_SMD_solvation_energy_kJ_per_mol": -101.1, "CCSD_T1_diagnostic": 0.016, "B3LYP-D4_zero_point_energy_kJ_per_mol": 198.3, "symmetry_number": 1, "searched": {"relaxations by the learned potential": 176, "constitutions ranked by DFT": 8, "forms that DFT began to relax": 8}, "B3LYP-D4_harmonic_wavenumbers_cm⁻¹": "88i 56 84 92 166 182 282 424 540 575 613 698 752 946 1022 1043 1319 1376 1408 1430 1591 1632 3046 3130 3167 3709 3778", "B3LYP-D4_atoms_Å": "Au 0.000 0.000 0.000; O 1.766 0.945 -0.298; C 2.557 1.208 0.705; C 3.854 1.873 0.300; O 2.302 0.930 1.882; H 4.365 2.291 1.176; H 4.505 1.114 -0.166; H 3.673 2.658 -0.448; O -1.835 -0.969 0.245; H -1.773 -1.925 0.070; H -2.522 -0.633 -0.359", "its_clusters_with_outer_waters": [{"hydrogen_bonds_given_to_the_outer_waters": 2, "hydrogen_bonds_taken_from_them": 4, "ωB97M-V_charge_on_them_e": 0.02, "B3LYP-D4_bonds_to_the_centre_Å": {"carboxyl O of C₂H₃O₂": [2.038], "H₂O": [2.058]}, "ωB97M-V_chemical_potential_less_that_with_no_outer_waters_kJ_per_mol": -17.6}], "the_first_cluster's_B3LYP-D4_atoms_Å": "Au 0.000 0.000 0.000; O 1.729 1.079 0.017; C 2.470 1.122 1.084; C 3.744 1.913 0.929; O 2.172 0.555 2.149; H 4.298 1.951 1.874; H 4.366 1.443 0.152; H 3.508 2.932 0.588; O -1.719 -1.131 -0.030; H -1.706 -1.740 -0.828; H -2.554 -0.562 0.007; O -3.733 0.453 0.392; H -3.928 1.078 -0.324; H -3.266 0.988 1.088; O -0.881 -2.812 2.141; H 0.090 -2.613 2.134; H -1.263 -2.198 1.483; O -2.348 1.768 2.334; H -1.891 2.538 1.962; H -1.624 1.192 2.688; O 2.019 -3.538 -0.428; H 1.838 -2.983 -1.223; H 1.186 -4.039 -0.293; O 1.193 -3.325 -5.061; H 1.201 -2.751 -5.842; H 0.246 -3.588 -4.945; O -1.207 -2.850 -1.952; H -1.014 -3.578 -1.315; H -0.318 -2.473 -2.172; O 1.823 -2.322 2.043; H 1.981 -2.646 1.122; H 1.942 -1.353 2.012; O -1.396 -4.060 -4.442; H -1.450 -3.630 -3.554; H -2.091 -3.638 -4.971; O -0.373 0.149 3.388; H 0.471 0.271 2.901; H -0.629 -0.770 3.200; O 1.324 -2.018 -2.634; H 1.735 -1.123 -2.665; H 1.397 -2.407 -3.538; O -0.539 -4.621 0.065; H -0.830 -5.533 0.213; H -0.742 -4.122 0.893; O 2.595 0.450 -2.555; H 2.242 1.113 -3.168; H 2.367 0.787 -1.661"}, {"species": "[Au(C₂H₃O₂)(OH)]⁻", "spin": "singlet", "coordination_number": 2, "shape": "linear", "opposite_each_other": ["OH and carboxyl O of C₂H₃O₂"], "bonds_to_the_centre": [{"donor": "carboxyl O of C₂H₃O₂", "B3LYP-D4_lengths_Å": [2.052], "ωB97M-V_bond_orders": [0.33]}, {"donor": "OH", "B3LYP-D4_lengths_Å": [2.012], "ωB97M-V_bond_orders": [0.44]}], "ωB97M-V_charges_e": {"Au": 0.46, "C₂H₃O₂": -0.76, "OH": -0.7}, "most_positive_proton": {"on": "O", "ωB97M-V_charge_e": 0.378, "B3LYP-D4_bond_length_Å": 0.969}, "ωB97M-V_levels_eV": {"highest filled": -9.143, "lowest empty": 1.06}, "ωB97M-V_dipole_D": 5.67, "ωB97M-V_SMD_solvation_energy_kJ_per_mol": -255.3, "CCSD_T1_diagnostic": 0.0163, "B3LYP-D4_zero_point_energy_kJ_per_mol": 163.6, "symmetry_number": 1, "searched": {"relaxations by the learned potential": 176, "constitutions ranked by DFT": 4, "forms that DFT began to relax": 8}, "B3LYP-D4_harmonic_wavenumbers_cm⁻¹": "14i 30 81 94 175 197 274 519 536 613 688 833 945 1024 1043 1332 1389 1411 1432 1612 3043 3127 3162 3784", "B3LYP-D4_atoms_Å": "Au 0.000 0.000 0.000; O -0.355 0.398 -1.982; C -1.299 1.198 -2.371; C -1.415 1.337 -3.874; O -2.069 1.799 -1.604; H -0.421 1.455 -4.331; H -2.057 2.186 -4.141; H -1.859 0.413 -4.281; O 0.387 -0.406 1.932; H 1.051 -1.112 1.946", "its_clusters_with_outer_waters": [{"hydrogen_bonds_given_to_the_outer_waters": 1, "hydrogen_bonds_taken_from_them": 6, "ωB97M-V_charge_on_them_e": -0.36, "B3LYP-D4_bonds_to_the_centre_Å": {"carboxyl O of C₂H₃O₂": [2.053], "OH": [2.017]}, "ωB97M-V_chemical_potential_less_that_with_no_outer_waters_kJ_per_mol": -5.0}], "the_first_cluster's_B3LYP-D4_atoms_Å": "Au 0.000 0.000 0.000; O -0.018 0.735 -1.917; C -0.975 1.492 -2.366; C -0.779 1.980 -3.778; O -1.969 1.801 -1.691; H 0.082 2.668 -3.798; H -1.672 2.502 -4.142; H -0.537 1.132 -4.436; O 0.057 -0.745 1.874; H 0.348 -1.679 1.780; O 0.962 -3.362 1.328; H 1.760 -3.572 1.837; H 1.280 -3.236 0.403; O -4.183 3.414 -2.225; H -3.364 2.878 -2.145; H -4.666 3.215 -1.394; O 4.140 -0.319 1.782; H 3.356 -0.011 2.308; H 4.447 -1.117 2.238; O -5.390 2.618 0.219; H -5.188 3.249 0.926; H -4.738 1.880 0.339; O -3.586 0.586 0.279; H -3.154 0.300 1.120; H -2.868 0.921 -0.299; O 3.743 -0.891 -0.893; H 3.118 -1.648 -0.962; H 3.827 -0.696 0.070; O -2.462 -0.344 2.639; H -1.505 -0.525 2.403; H -2.428 0.324 3.339; O 1.957 0.574 3.137; H 1.944 0.306 4.068; H 1.211 0.060 2.698; O 0.480 -1.764 -3.250; H 0.215 -0.920 -2.833; H 1.195 -1.493 -3.873; O 2.704 0.962 -2.616; H 3.090 0.345 -1.944; H 1.746 0.966 -2.413; O 2.539 -0.691 -4.783; H 2.695 -0.054 -4.037; H 3.337 -1.239 -4.818; O 1.890 -2.960 -1.255; H 1.336 -2.564 -1.981; H 2.284 -3.759 -1.637"}], "run_times": ["a search by a learned potential (OrbMol-v2, with a cheap continuum), with single points and forces by B3LYP-D4 in C-PCM water in PySCF, 2 runs (13 to 14 atoms): 144 to 194 s each on 8 vCPUs (AMD EPYC, Intel Xeon).", "relaxation of the likeliest forms by B3LYP-D4 in C-PCM water, in PySCF, 3 runs (11 to 14 atoms): 65 to 584 s each on 8 vCPUs (AMD EPYC).", "a search by a learned potential (OrbMol-v2, with a cheap continuum), with single points by B3LYP-D4 in C-PCM water in PySCF (3 atoms): 18 s on 8 vCPUs (AMD EPYC).", "relaxation of the likeliest forms by B3LYP-D4 in C-PCM water, in PySCF (3 atoms): 17 s on 4 vCPUs (AMD EPYC).", "vibrations by B3LYP-D4 in C-PCM water, in PySCF, 3 runs (3 to 11 atoms): 5 to 183 s each on 4 vCPUs (AMD EPYC, Intel Xeon).", "def2-TZVPD single points in PySCF, in four functionals in SMD water, and in ωB97M-V also in C-PCM and a vacuum, 5 runs (3 to 11 atoms): 11 to 281 s each on 4 vCPUs (AMD EPYC).", "a search for forms with more bound waters by a learned potential (OrbMol-v2, with a cheap continuum), with single points by B3LYP-D4 in C-PCM water in PySCF, 2 runs (13 to 14 atoms): 31 to 37 s each on 8 vCPUs (AMD EPYC).", "a search of outer waters by a learned potential (OrbMol-v2, with a cheap continuum), 2 runs (46 to 47 atoms): 577 to 758 s each on 32 vCPUs (AMD EPYC, Intel Xeon).", "relaxation with outer waters by B3LYP-D4 in C-PCM water, in PySCF, 2 runs (46 to 47 atoms): 402 to 1,316 s each on 16 vCPUs (AMD EPYC, Intel Xeon).", "vibrations with outer waters by B3LYP-D4 in C-PCM water, in PySCF, 3 runs (46 to 47 atoms): 960 to 1,971 s each on 32 vCPUs (AMD EPYC, Intel Xeon).", "def2-TZVPD single points in PySCF, in three functionals in SMD water, 2 runs (46 to 47 atoms): 602 to 732 s each on 16 vCPUs (AMD EPYC)."]}